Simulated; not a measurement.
{"formula": "Ga27As26N", "space_group": "P1", "property": "point defect", "of": {"defect": "Mg on Ga's site", "site": ["Ga", "1a", 0.7044, 0.3786, 0.3759]}, "method": {"name": "r²SCAN supercell at one k-point, searched from several starting structures in PBEsol, corrected for its size, and set against HSE06's band edges", "program": "VASP 6.6.1, with our DFT code for the band edges and the permittivity, and pydefect 0.10.1 for the correction", "known_error": "Twenty-four acceptors' levels were 0.26 eV from measured ones on average, and mostly too deep; formation energies were 0.5 eV off for Schottky and Frenkel pairs, nearly all in halides, and a like calculation of neutral oxygen vacancies was 0.8 eV off."}, "notes": ["But for a few atoms, the crystal's cell is nearly 27 copies of a smaller one. The smaller cell's bands and phonon branches are folded into this one's zone, so a gap may be direct, or a state or mode lie at Γ, only by that folding.", "Only the nearest neighbours are listed, so longer bonds may be left out."], "caution": "Some of these results are doubtful; see the notes after them.", "structure": {"cell": {"a": 6.882, "b": 13.181, "c": 14.335, "alpha": 67.9, "beta": 85.42, "gamma": 85.01}, "sites": [["Ga", "1a", 0, 0, 0], ["Ga", "1a", 0.0177, 0.1609, 0.4059], ["Ga", "1a", 0.0405, 0.0774, 0.6989], ["Ga", "1a", 0.1148, 0.2237, 0.1156], ["Ga", "1a", 0.1475, 0.2975, 0.8168], ["Ga", "1a", 0.1812, 0.3713, 0.5194], ["Ga", "1a", 0.2198, 0.4449, 0.2231], ["Ga", "1a", 0.2599, 0.5225, 0.9256], ["Ga", "1a", 0.2938, 0.5942, 0.6295], ["Ga", "1a", 0.3386, 0.6636, 0.334], ["Ga", "1a", 0.3704, 0.7435, 0.0373], ["Ga", "1a", 0.4067, 0.8224, 0.7366], ["Ga", "1a", 0.4372, 0.8952, 0.4421], ["Ga", "1a", 0.482, 0.9686, 0.1477], ["Ga", "1a", 0.5194, 0.041, 0.8449], ["Ga", "1a", 0.573, 0.1292, 0.5289], ["Ga", "1a", 0.605, 0.1901, 0.2831], ["Ga", "1a", 0.6293, 0.2587, 0.9705], ["Ga", "1a", 0.6667, 0.3339, 0.6692], ["Ga", "1a", 0.7044, 0.3786, 0.3759], ["Ga", "1a", 0.7416, 0.4822, 0.0754], ["Ga", "1a", 0.7755, 0.5571, 0.7779], ["Ga", "1a", 0.8087, 0.6281, 0.4793], ["Ga", "1a", 0.8485, 0.6998, 0.1887], ["Ga", "1a", 0.8888, 0.7797, 0.8882], ["Ga", "1a", 0.9213, 0.8525, 0.5898], ["Ga", "1a", 0.9612, 0.9253, 0.2972], ["As", "1a", 0.0252, 0.804, 0.0298], ["As", "1a", 0.0615, 0.8817, 0.7291], ["As", "1a", 0.0897, 0.9627, 0.4333], ["As", "1a", 0.1371, 0.0294, 0.1391], ["As", "1a", 0.1745, 0.1032, 0.8408], ["As", "1a", 0.2103, 0.1797, 0.5378], ["As", "1a", 0.2466, 0.2488, 0.259], ["As", "1a", 0.2868, 0.3262, 0.9562], ["As", "1a", 0.3226, 0.3991, 0.6586], ["As", "1a", 0.368, 0.4664, 0.363], ["As", "1a", 0.3983, 0.5482, 0.066], ["As", "1a", 0.4342, 0.6257, 0.7666], ["As", "1a", 0.4671, 0.6983, 0.4716], ["As", "1a", 0.5096, 0.7718, 0.1768], ["As", "1a", 0.5456, 0.8452, 0.8783], ["As", "1a", 0.5833, 0.927, 0.577], ["As", "1a", 0.6216, 0.9983, 0.2883], ["As", "1a", 0.6572, 0.0671, 0.9875], ["As", "1a", 0.6947, 0.1435, 0.6832], ["As", "1a", 0.7669, 0.2855, 0.1136], ["As", "1a", 0.8032, 0.3612, 0.8104], ["As", "1a", 0.836, 0.4308, 0.5079], ["As", "1a", 0.8742, 0.5021, 0.2193], ["As", "1a", 0.9155, 0.5848, 0.917], ["As", "1a", 0.9494, 0.6567, 0.6188], ["As", "1a", 0.9932, 0.7295, 0.3248], ["N", "1a", 0.7264, 0.2146, 0.3984]], "relaxed_in": "r²SCAN", "starting_structure": "a calculated one from the Open Quantum Materials Database"}, "values": {"host_band_gap_eV": 1.07, "stable_charges": [0, -1], "transition_levels": [{"charges": "0/-1", "above_valence_band_eV": 0.02, "below_conduction_band_eV": 1.04, "kind": "shallow acceptor"}], "formation_energy_with_fermi_level_at_valence_band_top_eV": {"0": 0.51, "-1": 0.54}, "formation_energy_with_fermi_level_in_mid_gap_eV": 0.0, "growth_for_these_energies": {"favours_the_defect": "most", "chemical_potentials_from_elements_at_0_K_eV": {"Mg": -0.93, "Ga": -0.28}, "in_equilibrium_with": ["the phases into which the crystal would decompose, in its place", "N₂ gas at 1000 K and 1 bar", "solid GaAs from the Materials Project", "solid GaN from the Materials Project", "solid Mg₃AsN from the Materials Project"]}}, "ground_state": {"method": "r²SCAN", "program": "our DFT code", "energy_above_hull_meV_per_atom": 28, "magnetic_order": "none"}, "notes_on_the_results": {"notes": ["Charges from +1 to −1 were calculated, in a supercell of 108 atoms whose images lie 13.8 Å apart. There, at one mean-value k-point, away from Γ, VASP relaxed twelve defect structures with PBEsol, and then, with r²SCAN, the best at each charge that the defect held. A relaxation stops, often at its first step in the second functional, once it is predicted to gain under 4 meV more in the first or 8 meV in the second, and that gain is counted. One that runs out of steps may have up to 50 meV left. The size correction (after Kumagai and Oba) uses a static permittivity of 14.1. Of three sites it is on the one that is lowest at a charge of −1, by 0.63 and 0.74 eV in PBEsol. Its other charges were started only there, and on another site its levels may differ. Of the 27 sites that Ga has, only three were calculated.", "Aligned by the mean electrostatic potential, HSE06's valence-band top lies 0.16 eV below r²SCAN's, and its conduction-band bottom 0.25 eV above r²SCAN's, whose gap is 0.65 eV with the supercell's settings. Unless it is said below, a deep level stays put while those edges move, so its depth changes by that edge's shift.", "The level (0/−1) is shallow: no deeper state of its hole was found by a search that began in PBEsol, and a hydrogen-like model with a calculated band mass of 0.35 free-electron masses binds it by roughly 0.024 eV.", "At a charge of −1, it has 1 N at 2.08 Å and 3 As at 2.61 Å, where Ga had 1 N at 2.06 Å and 3 As at 2.49 Å.", "These energies put the crystal 28 meV per atom above its competing phases of other formulas, which is within the functional's error, so it is taken as level with them, which narrows the chemical potentials' range or fixes them.", "With the Fermi level at the valence-band top, the formation energy is 7.53 eV at a charge of +1. By these runs that charge is never stable, and in a larger cell the defect may not keep it.", "N₂ is taken as no richer than at 1000 K and 1 bar, and all else is at 0 K. With the Fermi level less than 0.53 eV below the conduction-band bottom its energy is below zero, so it would form until it had pushed the Fermi level back.", "The remaining notes are on the crystal's structure and ground state.", "At its size, the gap in r²SCAN is typically 20 to 40% too narrow, by our tests, and can be under half the real one."]}, "run_times": {"this_property": ["Our DFT code, r²SCAN single point (54 atoms, 12 k-points): 3.2 min on 4 vCPUs (Intel Xeon Platinum 8375C).", "Our DFT code, HSE06 single point (54 atoms, 4 k-points): 11 min on 32 vCPUs (AMD EPYC).", "Our DFT code, r²SCAN single point with band energies (54 atoms, 20 k-points, bands at 4 k-points): 61 s on 16 vCPUs (AMD EPYC).", "Our DFT code, r²SCAN DFPT Γ-point phonons, permittivity and Born charges with their ground state (54 atoms, 36 k-points, further k-points of its own for the field's response): 2.4 h on 16 vCPUs (AMD EPYC).", "pydefect, finite-size charge corrections, 11 runs: 2 s each on 4 vCPUs, summing to 22 s.", "Its runs, timed or not, include those on the perfect crystal, and any on an element, but not those behind its hull of competing phases."]}}